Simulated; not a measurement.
{"formula": "Na2ZrTeS2", "space_group": "C2/m", "property": "effective masses", "method": {"name": "r²SCAN without spin–orbit coupling or phonons, as the bare bands' conductivity masses, averaged over each edge's carriers at 300 K", "program": "The DFT code and BoltzTraP2 26.3.1", "known_error": "In our tests against HSE06 with spin–orbit coupling, r²SCAN's mean masses were 8% off for the electrons of 12 semiconductors and 13% off for the holes of nine, which were mostly too light."}, "notes": ["A carrier's mass is the harmonic mean over directions.", "The distance to the next band is the least at one k-point, among the states within 0.1 eV of the edge.", "Spin–orbit coupling on its heavy atoms can change the masses markedly.", "Coordinates of k are in the reciprocal axes of the conventional cell.", "The remaining notes are on the crystal's structure and ground state.", "The gap in r²SCAN is typically 20 to 30% too narrow, by our tests."], "values": {"electron_mass_mₑ": 1.1, "electron_masses_by_direction_mₑ": {"at 3° from a": 0.6, "at 3° from the normal to the ab plane": 1.5, "along b": 3.3}, "electron_density_of_states_mass_mₑ": 3.2, "effective_density_of_conduction_states_at_300_K_per_cm3": 1.4e+20, "conduction_bottom_at": "near k = (0.55, 0.18, −0.32)", "distance_to_the_next_conduction_band_eV": 0.09, "hole_mass_mₑ": 0.54, "hole_masses_by_direction_mₑ": {"at 3° from [101]": 0.25, "along b": 1.1, "at 2° from [10−1]": 1.6}, "hole_density_of_states_mass_mₑ": 0.69, "effective_density_of_valence_states_at_300_K_per_cm3": 1.4e+19, "valence_top_at": "Γ", "distance_to_the_next_valence_band_eV": 0.5}, "structure": {"cell": {"a": 6.869, "b": 12.365, "c": 7.406, "beta": 109.81}, "sites": [["Na", "2a", 0, 0, 0], ["Na", "2d", 0, 0.5, 0.5], ["Na", "4g", 0, 0.3239, 0], ["Zr", "4h", 0, 0.1854, 0.5], ["Te", "4i", 0.229, 0, 0.7361], ["S", "8j", 0.2392, 0.1836, 0.2902]], "relaxed_in": "r²SCAN", "starting_structure": "a calculated one from the Open Quantum Materials Database"}, "ground_state": {"method": "r²SCAN", "program": "dft", "energy_above_hull_meV_per_atom": 36, "magnetic_order": "none"}, "run_times": {"this_property": ["r²SCAN single point with band energies, 6 runs (12 atoms, 36 k-points): from 7 s (bands at 63 k-points) to 22 s (bands at 253 k-points) on 16 vCPUs (Intel Xeon), summing to 98 s.", "r²SCAN single point with band energies (12 atoms, 36 k-points, bands at 1 k-point): 8 s on 4 vCPUs (Intel Xeon).", "BoltzTraP2, band interpolation and Boltzmann transport (12 atoms, 3 bands, 667 irreducible k-points): 24 s on 4 vCPUs (Intel Xeon).", "Together these used 28 vCPU-minutes."]}}